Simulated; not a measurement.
{"formula": "BaMgSi", "space_group": "P4/nmm", "property": "plasma frequency and Fermi velocity", "method": {"name": "r²SCAN", "program": "The DFT code and BoltzTraP2 26.3.1", "known_error": "In our tests on 28 metals, its plasma frequencies missed the measured ones by 13% in the median and were mostly too high, most of all in the magnets Fe and FeSn, at 1.7 and 2.6 times the measured."}, "notes": ["BoltzTraP2 interpolated the bands from 1920 irreducible k-points. The sums over the Fermi surface are at 300 K, without spin–orbit coupling. The plasma frequency is Drude's, unscreened. All electrons are taken to have one mean free path λ, which isn't calculated. Correlations that make electrons heavier are left out."], "caution": "Some of these results are doubtful; see the notes after them.", "structure": {"origin_choice": 2, "cell": {"a": 4.65, "c": 7.872}, "sites": [["Ba", "2c", 0.25, 0.25, 0.3382], ["Mg", "2a", 0.75, 0.25, 0], ["Si", "2c", 0.25, 0.25, 0.7976]], "relaxed_in": "r²SCAN", "starting_structure": "a measured one from the Crystallography Open Database"}, "values": {"plasma_frequency_eV": 1.2, "rms_fermi_velocity_1e5_m_per_s": 4.3, "resistivity_times_mean_free_path_1e-16_ohm_m2": 155, "lowest_plasma_frequency_eV": 0.78, "highest_plasma_frequency_eV": 1.36, "resistivity_times_mean_free_path_along_best_axis_1e-16_ohm_m2": 127, "resistivity_times_mean_free_path_along_worst_axis_1e-16_ohm_m2": 274}, "ground_state": {"method": "r²SCAN", "program": "dft", "energy_above_hull_meV_per_atom": 0, "magnetic_order": "none"}, "notes_on_the_results": {"notes": ["The plasma frequency is 1.36 eV in the ab plane and 0.78 along c, with a root mean square of 1.20.", "The resistivity times λ is 127 × 10⁻¹⁶ Ω m² in the ab plane and 274 along c, with a harmonic mean of 155.", "In this method it has few carriers, whose number rests on a slight overlap of the bands, so these figures are only rough.", "The remaining notes are on the crystal's structure and ground state.", "Learned potentials relaxed some other structures of this formula and put them higher, and DFT didn't calculate them, so one may still be lower."]}, "run_times": {"this_property": ["r²SCAN single point with band energies, 2 runs (6 atoms, 294 k-points): 4 s (bands at 50 k-points) and 6 s (bands at 126 k-points) on 4 vCPUs (AMD EPYC).", "r²SCAN single point with band energies, 7 runs (6 atoms, 294 k-points): from 4 s (bands at 292 k-points) to 48 s (bands at 1,920 k-points) on 16 vCPUs, summing to 81 s.", "BoltzTraP2, band interpolation and Boltzmann transport, 5 runs (6 atoms, 4 bands): from 2 s (50 irreducible k-points) to 33 s (1,920 irreducible k-points) on 4 vCPUs (Intel Xeon), summing to 48 s.", "Together these used 25 vCPU-minutes."]}}